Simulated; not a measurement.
{"formula": "La6Ir2C", "space_group": "P2_1/c", "property": "plasma frequency and Fermi velocity", "method": {"name": "r²SCAN", "program": "The DFT code and BoltzTraP2 26.3.1", "known_error": "In our tests on 28 metals, its plasma frequencies missed the measured ones by 13% in the median and were mostly too high, most of all in the magnets Fe and FeSn, at 1.7 and 2.6 times the measured."}, "notes": ["BoltzTraP2 interpolated the bands from 6425 irreducible k-points. The sums over the Fermi surface are at 300 K, without spin–orbit coupling. The plasma frequency is Drude's, unscreened. All electrons are taken to have one mean free path λ, which isn't calculated. Correlations that make electrons heavier are left out."], "structure": {"cell": {"a": 6.887, "b": 7.388, "c": 11.968, "beta": 123.23}, "sites": [["La", "4e", 0.1136, 0.0593, 0.2404], ["La", "4e", 0.2415, 0.6904, 0.0693], ["La", "4e", 0.3739, 0.1701, 0.0607], ["Ir", "4e", 0.304, 0.0978, 0.7617], ["C", "2a", 0, 0, 0]], "relaxed_in": "r²SCAN", "starting_structure": "a calculated one from the Alexandria database"}, "values": {"plasma_frequency_eV": 1.61, "rms_fermi_velocity_1e5_m_per_s": 1.72, "resistivity_times_mean_free_path_1e-16_ohm_m2": 35.2, "lowest_plasma_frequency_eV": 1.49, "highest_plasma_frequency_eV": 1.8, "resistivity_times_mean_free_path_along_best_axis_1e-16_ohm_m2": 29.9, "resistivity_times_mean_free_path_along_worst_axis_1e-16_ohm_m2": 40.1}, "ground_state": {"method": "r²SCAN", "program": "dft", "energy_above_hull_meV_per_atom": 32, "magnetic_order": "none"}, "notes_on_the_results": {"notes": ["The plasma frequency is 1.80 eV at 15° from a, 1.53 at 15° from the normal to the ab plane and 1.49 along b, with a root mean square of 1.61. On their own k-mesh, these sums have 0.96 states per eV and atom at the Fermi level.", "The resistivity times λ is 29.9 × 10⁻¹⁶ Ω m² at 8° from a, 37.3 at 8° from the normal to the ab plane and 40.1 along b, with a harmonic mean of 35.2."]}, "run_times": {"this_property": ["r²SCAN single point with band energies, 19 runs (18 atoms, 96 k-points): from 28 s (bands at 126 k-points) to 2.5 min (bands at 918 k-points) on 16 vCPUs, summing to 30 min.", "BoltzTraP2, band interpolation and Boltzmann transport, 5 runs (18 atoms, 12 bands): from 2 s (53 irreducible k-points) to 43 s (2,232 irreducible k-points) on 4 vCPUs (Intel Xeon), summing to 61 s.", "BoltzTraP2, band interpolation and Boltzmann transport (18 atoms, 12 bands, 6,425 irreducible k-points): 2.0 min on 32 vCPUs (AMD EPYC).", "Together these used 9.2 vCPU-hours."]}}